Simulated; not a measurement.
{"formula": "Co2P", "space_group": "Pnma", "property": "Bader charges", "method": {"name": "r²SCAN, with Bader's analysis of the density", "program": "our DFT code", "known_error": "In our tests on over 100 crystals, our DFT code's and VASP's mean charges of an element differed by 0.01 e in the median, and by about 0.3 e at most, in perchlorates, where our DFT code's match a calculation with all the electrons."}, "notes": ["Sites are numbered by element in the order of the structure's list, and are given only where an element's atoms differ by 0.05 e or more.", "A Bader charge is not an oxidation state: in a salt it's usually smaller, and in an alloy it also counts how the atoms share the space.", "Our own script averages the atoms' charges, and gives any maximum of the density on a bond between two like atoms of a non-metal or metalloid to those atoms.", "Electrons between the atoms, as in an electride, count as an atom's unless the density has a maximum there.", "The remaining notes are on the crystal's structure and ground state.", "A real form can lie above another if it is made at high pressure or temperature. DFT can also misrank two forms, as r²SCAN puts rutile above anatase, and hcp Co above bcc.", "r²SCAN puts the magnetic metals Cr, Fe and Co too low in energy beside many of their compounds, so one that has been made can seem unstable, most of all where that element is among its competing phases.", "r²SCAN can give a metal moments that are too large, or that the real one lacks, and can choose the wrong order."], "caution": "The crystal's structure or ground state is in some doubt; see the notes after the results.", "values": {"mean_charges_e": {"Co": 0.25, "P": -0.49}, "charges_of_unlike_sites_e": {"Co1": 0.43, "Co2": 0.06}, "mean_basin_volumes_Å3": {"Co": 9.7, "P": 12.5}}, "structure": {"cell": {"a": 5.738, "b": 3.455, "c": 6.435}, "sites": [["Co", "4c", 0.0373, 0.25, 0.1673], ["Co", "4c", 0.1397, 0.25, 0.5656], ["P", "4c", 0.2596, 0.25, 0.878]], "relaxed_in": "r²SCAN", "starting_structure": "a measured one from the Crystallography Open Database"}, "ground_state": {"method": "r²SCAN", "program": "our DFT code", "energy_above_hull_meV_per_atom": 50, "magnetic_order": "antiferromagnetic"}, "notes_on_the_results": {"notes": ["The remaining notes are on the crystal's structure and ground state.", "The crystal lies 50 meV per atom above another structure of this formula, one built by analogy with a form of Rh₂P, in space group Fm-3m.", "In its magnetic order, a distortion shifts atoms by up to 0.01 Å, which is averaged out in the structure that is given."]}, "run_times": {"this_property": ["Our DFT code, r²SCAN single point with Bader charges (24 atoms, 350 k-points, spin-polarised): 88 s on 16 vCPUs (AMD EPYC)."]}}